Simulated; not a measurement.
{"material": "β-Al₀.₅Ga₁.₅O₃/β-Al₁.₂₅In₀.₂₅Ga₀.₅O₃ on β-Ga₂O₃(010)", "family": "junctions of β-Ga₂O₃'s alloys", "design": {"substrate": "beta-Ga2O3", "face": "010", "first": "beta-Al0.5Ga1.5O3", "second": "beta-Al1.25In0.25Ga0.5O3"}, "junction": "β-Al₀.₅Ga₁.₅O₃/β-Al₁.₂₅In₀.₂₅Ga₀.₅O₃ on β-Ga₂O₃(010)", "structure": "β-gallia", "substrate": "β-Ga₂O₃", "face": "(010)", "method": {"program": "dft", "version": "0.2.0 for most permittivities and relaxations of superlattices", "settings": "PAW at 520 eV. Each layer is relaxed in r²SCAN as a strained bulk crystal. Its band edges are those of a dielectric-dependent hybrid, which is PBE0 with its share of exact exchange set once to the inverse of the layer's electronic permittivity in r²SCAN. r²SCAN adds the shifts from a finer k-mesh and from spin–orbit coupling. The potentials at the atoms of an r²SCAN superlattice line up the two layers, whose middles are held while the interfaces relax, and the barriers are the mean of its two interfaces'."}, "check_against_measurements": {"summary": "The barrier for electrons was compared with 10 measured junctions of β-(Al,Ga)₂O₃ on β-Ga₂O₃ (Bhuiyan et al., 2020, 2021 and 2023; Wakabayashi et al., 2018), each a valence offset from photoemission plus measured gaps, with up to 52% Al, which was rounded to eighths. Its mean error was 0.07 eV in a value and 0.12 eV in a change between two junctions, but nine of the ten come from one laboratory and are uncertain by 0.15 to 0.2 eV, and four are on (100), which isn't offered here since its calculated value depends by up to 0.2 eV on where the alloy's cell is cut. The barrier for holes, on which the type of alignment rests, failed its check, and the face's effect, alloys with In or more Al, other substrates and the gaps are unchecked.", "properties": {"barrier for electrons": {"bar": "met", "least_change_taken_as_resolved": "0.2 eV"}}, "failed": {"barrier for holes": "an error in a change of 0.133 eV, against a bar of 0.06 and 0.125 for predicting no change"}}, "warnings": "An alloy is one small ordered cell, the interfaces are undoped, and the atoms don't vibrate. Whether a layer could be grown, or would relax its strain, separate or take another structure, is untested.", "definitions": "The barrier for electrons is the second layer's conduction edge less the first's, and that for holes is the first's valence edge less the second's. Of the four methods, the last is the result, and the only one that the check against measurements speaks of. The substrate only sets the lattice in the plane. Strain is positive under tension, against a lattice that in an alloy is interpolated linearly between calculated ones.", "barriers_from_the_first_layer_into_the_second_eV": {"r²SCAN": {"electrons": 0.26, "holes": 0.019}, "HSE06": {"electrons": 0.202, "holes": 0.043}, "dielectric-dependent hybrid": {"electrons": 0.278, "holes": 0.201}, "that hybrid with spin–orbit coupling": {"electrons": 0.278, "holes": 0.2}}, "calculated_alignment": "straddling (type I)", "layers": [{"material": "β-Al₀.₅Ga₁.₅O₃", "is_an_ordered_model_of_an_alloy": true, "strains_along_the_cell_vectors_in_the_plane_percent": [0.83, 0.92], "principal_strains_in_the_plane_percent": [0.82, 0.96], "strain_along_the_growth_percent": -0.83, "mean_bonds_A": {"Al–O": 1.945, "Ga–O": 1.995, "Ga–O in tetrahedra": 1.848}, "electronic_permittivity_r2scan": 3.57, "share_of_exact_exchange": 0.28, "orbitals_of_the_edges_r2scan": {"valence": {"O 2p": 0.983, "Ga 4p": 0.006, "Ga 3d": 0.006}, "conduction": {"O 2s": 0.303, "O 2p": 0.046, "Al 3s": 0.075, "Ga 4s": 0.559, "Ga 4p": 0.016}}, "gap_eV": {"r²SCAN": 3.278, "HSE06": 4.406, "dielectric-dependent hybrid": 5.439, "that hybrid with spin–orbit coupling": 5.44}, "structure_before_relaxing_A": {"symbols": ["O", "O", "O", "O", "O", "O", "O", "O", "O", "O", "O", "O", "Al", "Al", "Ga", "Ga", "Ga", "Ga", "Ga", "Ga"], "cell": [[5.809, 0.0, 0.0], [-2.925066, 11.899769, 0.0], [0.0, 0.0, 2.991042]], "positions": [[0.156354, 1.963462, 0.0], [2.764431, 2.05866, 0.0], [0.04208, 5.902285, 0.0], [2.841854, 5.997484, 0.0], [0.119503, 9.841109, 0.0], [2.72758, 9.936307, 0.0], [4.304387, 0.047599, 1.495521], [1.582036, 3.891225, 1.495521], [4.190113, 3.986423, 1.495521], [-1.306179, 7.913346, 1.495521], [1.301898, 8.008545, 1.495521], [-1.420453, 11.85217, 1.495521], [2.990452, 4.045922, 0.0], [-0.106518, 7.853848, 0.0], [1.356015, 1.903963, 1.495521], [1.527919, 9.995806, 1.495521], [4.354899, 1.070979, 0.0], [-1.470965, 10.82879, 0.0], [-0.008432, 4.878905, 1.495521], [2.892366, 7.020864, 1.495521]]}, "structure_after_relaxing_A": {"symbols": ["O", "O", "O", "O", "O", "O", "O", "O", "O", "O", "O", "O", "Al", "Al", "Ga", "Ga", "Ga", "Ga", "Ga", "Ga"], "cell": [[5.809, 0.0, 0.0], [-2.925066, 11.899769, 0.0], [0.0, 0.0, 2.982012]], "positions": [[0.155898, 1.981749, 0.0], [2.794061, 2.137197, 0.0], [0.035914, 5.950538, 0.0], [2.84802, 5.949231, 0.0], [0.089873, 9.762572, 0.0], [2.728036, 9.91802, 0.0], [4.297626, 0.031885, 1.491006], [1.61184, 3.928555, 1.491006], [4.146273, 4.044425, 1.491006], [-1.262339, 7.855344, 1.491006], [1.272094, 7.971214, 1.491006], [-1.413692, 11.867884, 1.491006], [2.977465, 4.0897, 0.0], [-0.093531, 7.810069, 0.0], [1.386395, 1.920402, 1.491006], [1.497539, 9.979367, 1.491006], [4.353545, 1.100213, 0.0], [-1.469611, 10.799557, 0.0], [-0.017654, 4.879998, 1.491006], [2.901588, 7.019771, 1.491006]]}}, {"material": "β-Al₁.₂₅In₀.₂₅Ga₀.₅O₃", "is_an_ordered_model_of_an_alloy": true, "strains_along_the_cell_vectors_in_the_plane_percent": [1.15, 0.8], "principal_strains_in_the_plane_percent": [0.55, 1.26], "strain_along_the_growth_percent": -0.57, "mean_bonds_A": {"In–O": 2.133, "Al–O": 1.956, "Al–O in tetrahedra": 1.788, "Ga–O in tetrahedra": 1.842}, "electronic_permittivity_r2scan": 3.31, "share_of_exact_exchange": 0.302, "orbitals_of_the_edges_r2scan": {"valence": {"O 2p": 0.978, "Al 3p": 0.013}, "conduction": {"O 2s": 0.274, "O 2p": 0.115, "In 5s": 0.183, "In 5p": 0.007, "Al 3s": 0.153, "Al 3p": 0.016, "Ga 4s": 0.248}}, "gap_eV": {"r²SCAN": 3.557, "HSE06": 4.651, "dielectric-dependent hybrid": 5.918, "that hybrid with spin–orbit coupling": 5.919}, "structure_before_relaxing_A": {"symbols": ["O", "O", "O", "O", "O", "O", "O", "O", "O", "O", "O", "O", "In", "Al", "Al", "Al", "Al", "Al", "Ga", "Ga"], "cell": [[5.809, 0.0, 0.0], [-2.925066, 11.899769, 0.0], [0.0, 0.0, 2.988865]], "positions": [[0.156354, 1.963462, 0.0], [2.764431, 2.05866, 0.0], [0.04208, 5.902285, 0.0], [2.841854, 5.997484, 0.0], [0.119503, 9.841109, 0.0], [2.72758, 9.936307, 0.0], [4.304387, 0.047599, 1.494432], [1.582036, 3.891225, 1.494432], [4.190113, 3.986423, 1.494432], [-1.306179, 7.913346, 1.494432], [1.301898, 8.008545, 1.494432], [-1.420453, 11.85217, 1.494432], [2.990452, 4.045922, 0.0], [-0.106518, 7.853848, 0.0], [1.356015, 1.903963, 1.494432], [1.527919, 9.995806, 1.494432], [4.354899, 1.070979, 0.0], [-1.470965, 10.82879, 0.0], [-0.008432, 4.878905, 1.494432], [2.892366, 7.020864, 1.494432]]}, "structure_after_relaxing_A": {"symbols": ["O", "O", "O", "O", "O", "O", "O", "O", "O", "O", "O", "O", "In", "Al", "Al", "Al", "Al", "Al", "Ga", "Ga"], "cell": [[5.809, 0.0, 0.0], [-2.925066, 11.899769, 0.0], [0.0, 0.0, 2.987773]], "positions": [[0.133352, 1.700759, 0.0], [2.716427, 1.838043, 0.0], [0.10988, 6.065597, -0.0], [2.877985, 6.17653, -0.0], [0.094466, 9.885419, 0.0], [2.68972, 10.014821, 0.0], [4.275379, 0.016334, 1.493887], [1.431247, 3.733743, 1.493887], [4.381359, 3.947038, 1.493887], [-1.205162, 7.995172, 1.493887], [1.296515, 8.153105, 1.493887], [-1.458646, 11.726856, 1.493887], [2.957136, 4.036182, 0.0], [-0.040671, 7.960462, -0.0], [1.29331, 1.702451, 1.493887], [1.490793, 10.069649, 1.493887], [4.317387, 0.966297, 0.0], [-1.501552, 10.782545, 0.0], [0.045787, 4.989192, 1.493887], [2.934628, 7.237497, 1.493887]]}}], "superlattice": {"thicknesses_A": {"β-Al₀.₅Ga₁.₅O₃": 10.4, "β-Al₁.₂₅In₀.₂₅Ga₀.₅O₃": 10.5}, "atoms_held": [2, 5, 9, 12, 16, 19, 22, 25, 29, 32, 36, 39, 44, 47, 50, 53, 58, 61, 64, 67, 71, 74, 78, 81, 85, 88, 93, 96, 100, 103, 107, 110, 113, 116, 121, 124, 127, 130, 135, 138], "structure_before_relaxing_A": {"symbols": ["O", "O", "O", "O", "O", "O", "O", "O", "O", "O", "O", "O", "O", "O", "O", "O", "O", "O", "O", "O", "O", "O", "O", "O", "O", "O", "O", "O", "O", "O", "O", "O", "O", "O", "O", "O", "O", "O", "O", "O", "O", "O", "Al", "Al", "Al", "Al", "Al", "Al", "Al", "Ga", "Ga", "Ga", "Ga", "Ga", "Ga", "Ga", "Ga", "Ga", "Ga", "Ga", "Ga", "Ga", "Ga", "Ga", "Ga", "Ga", "Ga", "Ga", "Ga", "Ga", "O", "O", "O", "O", "O", "O", "O", "O", "O", "O", "O", "O", "O", "O", "O", "O", "O", "O", "O", "O", "O", "O", "O", "O", "O", "O", "O", "O", "O", "O", "O", "O", "O", "O", "O", "O", "O", "O", "O", "O", "O", "O", "In", "In", "In", "Al", "Al", "Al", "Al", "Al", "Al", "Al", "Al", "Al", "Al", "Al", "Al", "Al", "Al", "Al", "Al", "Al", "Al", "Ga", "Ga", "Ga", "Ga", "Ga", "Ga", "Ga"], "cell": [[5.809, 0.0, 0.0], [-2.925066, 11.899769, 0.0], [0.0, 0.0, 20.894248]], "positions": [[0.155898, 1.981749, 0.0], [0.155898, 1.981749, 2.982012], [0.155898, 1.981749, 5.964024], [0.155898, 1.981749, 8.946036], [2.794061, 2.137197, 2.982012], [2.794061, 2.137197, 5.964024], [2.794061, 2.137197, 8.946036], [0.035914, 5.950538, 0.0], [0.035914, 5.950538, 2.982012], [0.035914, 5.950538, 5.964024], [0.035914, 5.950538, 8.946036], [2.84802, 5.949231, 2.982012], [2.84802, 5.949231, 5.964024], [2.84802, 5.949231, 8.946036], [0.089873, 9.762572, 0.0], [0.089873, 9.762572, 2.982012], [0.089873, 9.762572, 5.964024], [0.089873, 9.762572, 8.946036], [2.728036, 9.91802, 2.982012], [2.728036, 9.91802, 5.964024], [2.728036, 9.91802, 8.946036], [4.297626, 0.031885, 1.491006], [4.297626, 0.031885, 4.473018], [4.297626, 0.031885, 7.45503], [1.61184, 3.928555, 1.491006], [1.61184, 3.928555, 4.473018], [1.61184, 3.928555, 7.45503], [1.61184, 3.928555, 10.437042], [4.146273, 4.044425, 1.491006], [4.146273, 4.044425, 4.473018], [4.146273, 4.044425, 7.45503], [-1.262339, 7.855344, 1.491006], [-1.262339, 7.855344, 4.473018], [-1.262339, 7.855344, 7.45503], [-1.262339, 7.855344, 10.437042], [1.272094, 7.971214, 1.491006], [1.272094, 7.971214, 4.473018], [1.272094, 7.971214, 7.45503], [-1.413692, 11.867884, 1.491006], [-1.413692, 11.867884, 4.473018], [-1.413692, 11.867884, 7.45503], [-1.413692, 11.867884, 10.437042], [2.977465, 4.0897, 0.0], [2.977465, 4.0897, 2.982012], [2.977465, 4.0897, 5.964024], [2.977465, 4.0897, 8.946036], [-0.093531, 7.810069, 2.982012], [-0.093531, 7.810069, 5.964024], [-0.093531, 7.810069, 8.946036], [1.386395, 1.920402, 1.491006], [1.386395, 1.920402, 4.473018], [1.386395, 1.920402, 7.45503], [1.497539, 9.979367, 1.491006], [1.497539, 9.979367, 4.473018], [1.497539, 9.979367, 7.45503], [1.497539, 9.979367, 10.437042], [4.353545, 1.100213, 0.0], [4.353545, 1.100213, 2.982012], [4.353545, 1.100213, 5.964024], [4.353545, 1.100213, 8.946036], [-1.469611, 10.799557, 2.982012], [-1.469611, 10.799557, 5.964024], [-1.469611, 10.799557, 8.946036], [-0.017654, 4.879998, 1.491006], [-0.017654, 4.879998, 4.473018], [-0.017654, 4.879998, 7.45503], [2.901588, 7.019771, 1.491006], [2.901588, 7.019771, 4.473018], [2.901588, 7.019771, 7.45503], [2.901588, 7.019771, 10.437042], [0.133352, 1.700759, 11.930928], [0.133352, 1.700759, 14.918701], [0.133352, 1.700759, 17.906474], [2.716427, 1.838043, 11.930928], [2.716427, 1.838043, 14.918701], [2.716427, 1.838043, 17.906474], [2.716427, 1.838043, -0.0], [0.10988, 6.065597, 11.930928], [0.10988, 6.065597, 14.918701], [0.10988, 6.065597, 17.906474], [2.877985, 6.17653, 11.930928], [2.877985, 6.17653, 14.918701], [2.877985, 6.17653, 17.906474], [2.877985, 6.17653, -0.0], [0.094466, 9.885419, 11.930928], [0.094466, 9.885419, 14.918701], [0.094466, 9.885419, 17.906474], [2.68972, 10.014821, 11.930928], [2.68972, 10.014821, 14.918701], [2.68972, 10.014821, 17.906474], [2.68972, 10.014821, -0.0], [4.275379, 0.016334, 10.437042], [4.275379, 0.016334, 13.424815], [4.275379, 0.016334, 16.412588], [4.275379, 0.016334, 19.400361], [1.431247, 3.733743, 13.424815], [1.431247, 3.733743, 16.412588], [1.431247, 3.733743, 19.400361], [4.381359, 3.947038, 10.437042], [4.381359, 3.947038, 13.424815], [4.381359, 3.947038, 16.412588], [4.381359, 3.947038, 19.400361], [-1.205162, 7.995172, 13.424815], [-1.205162, 7.995172, 16.412588], [-1.205162, 7.995172, 19.400361], [1.296515, 8.153105, 10.437042], [1.296515, 8.153105, 13.424815], [1.296515, 8.153105, 16.412588], [1.296515, 8.153105, 19.400361], [-1.458646, 11.726856, 13.424815], [-1.458646, 11.726856, 16.412588], [-1.458646, 11.726856, 19.400361], [2.957136, 4.036182, 11.930928], [2.957136, 4.036182, 14.918701], [2.957136, 4.036182, 17.906474], [-0.040671, 7.960462, 11.930928], [-0.040671, 7.960462, 14.918701], [-0.040671, 7.960462, 17.906474], [-0.040671, 7.960462, -0.0], [1.29331, 1.702451, 10.437042], [1.29331, 1.702451, 13.424815], [1.29331, 1.702451, 16.412588], [1.29331, 1.702451, 19.400361], [1.490793, 10.069649, 13.424815], [1.490793, 10.069649, 16.412588], [1.490793, 10.069649, 19.400361], [4.317387, 0.966297, 11.930928], [4.317387, 0.966297, 14.918701], [4.317387, 0.966297, 17.906474], [-1.501552, 10.782545, 11.930928], [-1.501552, 10.782545, 14.918701], [-1.501552, 10.782545, 17.906474], [-1.501552, 10.782545, -0.0], [0.045787, 4.989192, 10.437042], [0.045787, 4.989192, 13.424815], [0.045787, 4.989192, 16.412588], [0.045787, 4.989192, 19.400361], [2.934628, 7.237497, 13.424815], [2.934628, 7.237497, 16.412588], [2.934628, 7.237497, 19.400361]]}, "structure_after_relaxing_A": {"symbols": ["O", "O", "O", "O", "O", "O", "O", "O", "O", "O", "O", "O", "O", "O", "O", "O", "O", "O", "O", "O", "O", "O", "O", "O", "O", "O", "O", "O", "O", "O", "O", "O", "O", "O", "O", "O", "O", "O", "O", "O", "O", "O", "Al", "Al", "Al", "Al", "Al", "Al", "Al", "Ga", "Ga", "Ga", "Ga", "Ga", "Ga", "Ga", "Ga", "Ga", "Ga", "Ga", "Ga", "Ga", "Ga", "Ga", "Ga", "Ga", "Ga", "Ga", "Ga", "Ga", "O", "O", "O", "O", "O", "O", "O", "O", "O", "O", "O", "O", "O", "O", "O", "O", "O", "O", "O", "O", "O", "O", "O", "O", "O", "O", "O", "O", "O", "O", "O", "O", "O", "O", "O", "O", "O", "O", "O", "O", "O", "O", "In", "In", "In", "Al", "Al", "Al", "Al", "Al", "Al", "Al", "Al", "Al", "Al", "Al", "Al", "Al", "Al", "Al", "Al", "Al", "Al", "Ga", "Ga", "Ga", "Ga", "Ga", "Ga", "Ga"], "cell": [[5.809, 0.0, 0.0], [-2.925066, 11.899769, 0.0], [0.0, 0.0, 20.894248]], "positions": [[0.183571, 1.851905, -0.075362], [0.166956, 1.951826, 2.958425], [0.155898, 1.981749, 5.964024], [0.200027, 1.860739, 9.011989], [2.785702, 2.125409, 2.969473], [2.794061, 2.137197, 5.964024], [2.765907, 2.086018, 8.98211], [0.058181, 6.018295, 0.025219], [0.035625, 5.963478, 2.98333], [0.035914, 5.950538, 5.964024], [0.060248, 6.004784, 8.918824], [2.83688, 5.951579, 2.976193], [2.84802, 5.949231, 5.964024], [2.839815, 5.956382, 8.963754], [0.061016, 9.831351, -0.041122], [0.091787, 9.767577, 2.982434], [0.089873, 9.762572, 5.964024], [0.096688, 9.791258, 8.937001], [2.722296, 9.932011, 2.967952], [2.728036, 9.91802, 5.964024], [2.723833, 9.93062, 8.967605], [4.28157, 0.038791, 1.478383], [4.297626, 0.031885, 4.473018], [4.303315, 0.042223, 7.463588], [1.595293, 3.912116, 1.48856], [1.61184, 3.928555, 4.473018], [1.604008, 3.918528, 7.450867], [1.519804, 3.809922, 10.311139], [4.139991, 4.04631, 1.526675], [4.146273, 4.044425, 4.473018], [4.147644, 4.039467, 7.421237], [-1.273293, 7.884988, 1.49092], [-1.262339, 7.855344, 4.473018], [-1.269101, 7.865805, 7.449474], [-1.242119, 7.921394, 10.422593], [1.279735, 8.011982, 1.468123], [1.272094, 7.971214, 4.473018], [1.276078, 7.985389, 7.454269], [-1.426297, 11.795811, 1.41589], [-1.413692, 11.867884, 4.473018], [-1.408771, 11.852367, 7.460487], [-1.434453, 11.816499, 10.506507], [2.950676, 4.057721, 0.072166], [2.967206, 4.080037, 2.997103], [2.977465, 4.0897, 5.964024], [2.95768, 4.055789, 8.872241], [-0.097367, 7.832121, 2.984332], [-0.093531, 7.810069, 5.964024], [-0.084138, 7.86196, 8.927566], [1.373572, 1.859323, 1.449272], [1.386395, 1.920402, 4.473018], [1.375429, 1.88803, 7.478292], [1.514511, 10.008147, 1.451012], [1.497539, 9.979367, 4.473018], [1.501054, 9.99819, 7.460896], [1.508055, 10.029359, 10.476829], [4.338468, 1.061343, -0.047957], [4.349816, 1.094506, 2.974713], [4.353545, 1.100213, 5.964024], [4.347927, 1.089199, 8.97696], [-1.467107, 10.804472, 2.964218], [-1.469611, 10.799557, 5.964024], [-1.471351, 10.810139, 8.972401], [-0.026112, 4.898284, 1.489781], [-0.017654, 4.879998, 4.473018], [-0.022795, 4.891424, 7.45646], [2.897418, 7.024029, 1.486233], [2.901588, 7.019771, 4.473018], [2.897993, 7.021905, 7.455925], [2.913877, 7.115357, 10.402917], [0.142603, 1.784229, 11.943531], [0.133352, 1.700759, 14.918701], [0.135008, 1.751585, 17.906426], [2.734954, 1.881502, 11.934103], [2.716427, 1.838043, 14.918701], [2.727325, 1.862689, 17.908125], [2.76074, 2.075755, -0.046642], [0.062969, 5.995467, 11.902111], [0.10988, 6.065597, 14.918701], [0.067771, 6.01147, 17.940388], [2.856646, 6.159641, 11.957362], [2.877985, 6.17653, 14.918701], [2.854531, 6.159936, 17.883024], [2.833332, 5.964648, -0.024379], [0.068493, 9.849634, 11.962808], [0.094466, 9.885419, 14.918701], [0.083407, 9.862616, 17.921706], [2.731172, 9.996746, 12.006201], [2.68972, 10.014821, 14.918701], [2.693026, 10.016958, 17.893173], [2.722108, 10.00487, -0.085603], [4.285448, 0.047139, 10.491098], [4.280817, 0.020382, 13.424321], [4.275379, 0.016334, 16.412588], [4.270277, -0.007782, 19.346297], [1.452533, 3.73918, 13.406808], [1.431247, 3.733743, 16.412588], [1.513618, 3.807355, 19.520243], [4.252547, 4.000508, 10.206476], [4.375783, 3.932827, 13.39919], [4.381359, 3.947038, 16.412588], [4.243623, 4.00762, 19.623091], [-1.202141, 7.967593, 13.425955], [-1.205162, 7.995172, 16.412588], [-1.241624, 7.923992, 19.411129], [1.273821, 8.038361, 10.445403], [1.287933, 8.138974, 13.430141], [1.296515, 8.153105, 16.412588], [1.290521, 8.100529, 19.399874], [-1.448767, 11.756913, 13.4408], [-1.458646, 11.726856, 16.412588], [-1.436876, 11.782645, 19.386192], [2.988029, 4.062475, 11.863268], [2.957136, 4.036182, 14.918701], [2.980631, 4.052633, 17.961508], [-0.067217, 7.900618, 11.917373], [-0.040671, 7.960462, 14.918701], [-0.059874, 7.919814, 17.925092], [-0.084681, 7.885605, 0.010163], [1.353341, 1.807934, 10.480051], [1.305761, 1.739334, 13.441897], [1.29331, 1.702451, 16.412588], [1.349991, 1.784096, 19.368168], [1.485739, 10.056944, 13.442873], [1.490793, 10.069649, 16.412588], [1.48535, 10.030883, 19.37035], [4.339875, 1.012012, 11.962119], [4.317387, 0.966297, 14.918701], [4.329888, 0.98013, 17.890645], [-1.48434, 10.803218, 11.960472], [-1.501552, 10.782545, 14.918701], [-1.499177, 10.788426, 17.911754], [-1.486766, 10.795579, -0.043188], [0.014897, 4.921719, 10.389643], [0.049703, 4.972211, 13.428358], [0.045787, 4.989192, 16.412588], [0.011043, 4.927104, 19.451723], [2.92884, 7.238288, 13.428318], [2.934628, 7.237497, 16.412588], [2.906948, 7.128335, 19.432876]]}}, "run_times": ["r²SCAN relaxation of a strained layer in the DFT code (20 atoms): 44 s on 16 vCPUs (AMD EPYC).", "r²SCAN bands and permittivity of a strained layer in the DFT code (20 atoms): 293 s on 16 vCPUs (AMD EPYC).", "r²SCAN, HSE06, dielectric-dependent hybrid and spin–orbit levels of a strained layer in the DFT code (20 atoms): 68 s on 16 vCPUs (AMD EPYC).", "r²SCAN relaxation of a strained layer in the DFT code (20 atoms): 37 s on 16 vCPUs (AMD EPYC).", "r²SCAN bands and permittivity of a strained layer in the DFT code (20 atoms): 96 s on 16 vCPUs (AMD EPYC).", "r²SCAN, HSE06, dielectric-dependent hybrid and spin–orbit levels of a strained layer in the DFT code (20 atoms): 104 s on 16 vCPUs (AMD EPYC).", "r²SCAN relaxation of the superlattice (140 atoms): 106 s on 16 vCPUs (AMD EPYC)."]}